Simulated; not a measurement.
{"formula": "C24H28Ni2", "space_group": "P-1", "property": "relaxed structure and formation energy", "method": {"name": "r²SCAN+rVV10", "program": "dft", "known_error": "On molecular and organic crystals with hydrogen in our tests, none with a Hubbard U, it put 14 formation energies 0.1 eV per atom below their measured enthalpies, and made volumes 5% too small, on average. Its competing phases and elements may have used any of our builds. Put on one zero, their energies agreed within 0.13 meV per atom in nine of ten, but about one magnetic run in fifty ended in another state."}, "notes": ["The hull is built from a list of measured and predicted phases of these elements, in the same method. Most of those were relaxed by a learned potential and then loosely by DFT, which in a few left the potential's cell as it was.", "In our tests the cohesive energies of 22 transition metals missed by 0.4 eV per atom on average, and a compound carries its elements' errors in proportion.", "The formation energy leaves out zero-point energy, which matters with so much hydrogen.", "The cohesive energy is relative to free atoms, and not to free molecules.", "An organic compound can lie far above the hull and still keep, since its bonds change only over high barriers.", "The groups are judged by their atoms' distances, and leave out bonds to metals.", "A label such as C1 counts that element's sites, in the structure's order.", "Our list of phases has no other structure of this formula, so none was compared.", "Without a U, the gap in r²SCAN+rVV10 of a compound with moments on an open d shell can be several times too narrow.", "r²SCAN+rVV10 can choose the wrong magnetic order, or give one to a crystal that really has none."], "caution": "Some of these results are doubtful; see the notes after them.", "structure": {"cell": {"a": 7.305, "b": 8.071, "c": 9.721, "alpha": 68.12, "beta": 90.02, "gamma": 62.66}, "sites": [["Ni", "2i", 0.1534, 0.0758, 0.2978], ["C", "2i", 0.0226, 0.8781, 0.3747], ["C", "2i", 0.057, 0.8918, 0.5134], ["C", "2i", 0.0987, 0.687, 0.3503], ["C", "2i", 0.1198, 0.9148, 0.7363], ["C", "2i", 0.1617, 0.7724, 0.6685], ["C", "2i", 0.2513, 0.294, 0.1698], ["C", "2i", 0.2195, 0.8582, 0.8926], ["C", "2i", 0.2443, 0.1866, 0.0842], ["C", "2i", 0.3094, 0.5469, 0.743], ["C", "2i", 0.3977, 0.1469, 0.309], ["C", "2i", 0.3901, 0.9741, 0.1684], ["C", "2i", 0.4842, 0.949, 0.3076], ["H", "2i", 0.0127, 0.3713, 0.6299], ["H", "2i", 0.1213, 0.7139, 0.2343], ["H", "2i", 0.1581, 0.4573, 0.1366], ["H", "2i", 0.1186, 0.9677, 0.9365], ["H", "2i", 0.1473, 0.2537, 0.9735], ["H", "2i", 0.2496, 0.5649, 0.4266], ["H", "2i", 0.2527, 0.4631, 0.7062], ["H", "2i", 0.2505, 0.7055, 0.9707], ["H", "2i", 0.3307, 0.4868, 0.8662], ["H", "2i", 0.3696, 0.8574, 0.8938], ["H", "2i", 0.4444, 0.1792, 0.397], ["H", "2i", 0.4656, 0.5086, 0.7157], ["H", "2i", 0.4215, 0.8538, 0.1329], ["H", "2i", 0.3945, 0.1939, 0.6052]], "relaxed_in": "r²SCAN+rVV10", "before_relaxation": {"source": "a measured one from the Crystallography Open Database", "space_group": "P-1", "cell": {"a": 7.627, "b": 8.217, "c": 9.656, "alpha": 68.6, "beta": 87.71, "gamma": 62.43}, "sites": [["Ni", "2i", 0.136, 0.0926, 0.2909], ["C", "2i", 0.0099, 0.8959, 0.3646], ["C", "2i", 0.0525, 0.8963, 0.5059], ["C", "2i", 0.0718, 0.7161, 0.3273], ["C", "2i", 0.1263, 0.901, 0.7332], ["C", "2i", 0.1592, 0.7722, 0.6544], ["C", "2i", 0.2275, 0.3099, 0.156], ["C", "2i", 0.2312, 0.8357, 0.8869], ["C", "2i", 0.2473, 0.1855, 0.0801], ["C", "2i", 0.3019, 0.5524, 0.713], ["C", "2i", 0.3529, 0.1864, 0.2963], ["C", "2i", 0.3872, 0.9879, 0.1714], ["C", "2i", 0.45, 0.9887, 0.3056], ["H", "2i", 0.0303, 0.3233, 0.652], ["H", "2i", 0.0841, 0.7486, 0.2221], ["H", "2i", 0.1436, 0.456, 0.1184], ["H", "2i", 0.1456, 0.923, 0.9354], ["H", "2i", 0.1801, 0.2309, 0.9772], ["H", "2i", 0.1994, 0.6066, 0.3879], ["H", "2i", 0.2445, 0.4871, 0.6808], ["H", "2i", 0.2627, 0.6988, 0.9443], ["H", "2i", 0.3262, 0.4985, 0.8223], ["H", "2i", 0.3541, 0.8421, 0.8766], ["H", "2i", 0.3667, 0.2315, 0.3751], ["H", "2i", 0.4265, 0.5259, 0.6758], ["H", "2i", 0.4304, 0.8714, 0.1455], ["H", "2i", 0.4508, 0.1291, 0.6096]]}}, "values": {"formation_energy_eV_per_atom": 0.003, "energy_above_hull_meV_per_atom": 170, "cohesive_energy_eV_per_atom": 4.82, "band_gap_eV": 0.81, "gap_is_direct": true, "least_direct_gap_eV": 0.81, "density_g_per_cm3": 1.56, "volume_Å3_per_atom": 8.56, "magnetic_order": "antiferromagnetic", "kind_of_order_is_decided_in_this_method": true, "net_moment_μB_per_formula_unit": 0.0, "covalent_groups_of_non_metals_per_formula_unit": {"C14H18": 1, "C5H5": 2}, "dimensions_of_bonding": 0, "is_polar": false, "nearest_neighbours_Å": {"C–H": 1.08, "C–C": 1.42, "Ni–C": 1.99}, "neighbours": {"Ni": "10 C at 1.99 to 2.41 Å", "C1, C4 and C5": "3 C at 1.42 to 1.49 Å and 1 Ni at 1.99 to 2.15 Å", "C2": "3 C (1 at 1.42, 1 at 1.43 and 1 at 1.46 Å) and 2 Ni at 2.39 and 2.41 Å", "C3, C7 and C9": "3 H at 1.09 to 1.10 Å and 1 C at 1.49 Å", "C6, C8, C10, C11 and C12": "1 H at 1.08 Å, 2 C at 1.42 to 1.43 Å (C–C–C 108°) and 1 Ni at 2.12 to 2.17 Å", "H1, H2, H3, H4, H5, H6, H7, H8, H9, H10, H11, H12, H13 and H14": "1 C at 1.08 to 1.10 Å"}, "lowest_mixture_of_other_formulas": [{"formula": "CH4", "space_group": "I-43m", "share_of_atoms": 0.648, "formation_energy_eV_per_atom": -0.258, "structure_is_from": "the Materials Project"}, {"formula": "C", "share_of_atoms": 0.315}, {"formula": "Ni", "share_of_atoms": 0.037}], "energy_above_that_mixture_meV_per_atom": 170}, "measured": ["Measured at 150 K: a = 7.627 Å, b = 8.217 Å, c = 9.656 Å, α = 68.60°, β = 87.71° and γ = 62.43° (Binding et al., Dalton transactions, 2019; COD 7049184). The relaxed volume is 6.3% smaller. In the measured cell, the relaxed fractional coordinates put the farthest atom 0.54 Å from its measured place."], "notes_on_the_results": {"notes": ["DFT reaches this structure both by itself and after a learned potential has taken the relaxation's first steps. No distortion of lower symmetry was looked for, except any that an order of spins or orbitals brings, so the crystal may be unstable against one.", "Some of its opposed spins lie within one molecule or ion, so they may only be paired there, with no long-range order.", "Its volume ends 6% smaller than in the measured structure from which it began. The calculation leaves out thermal and zero-point expansion.", "Through its 10 C, Ni shares an edge with 1 Ni.", "The strongest bonds, judged by their lengths, form separate Ni₂C₂₄H₂₈ groups, and the shortest contact between those is H–H at 2.09 Å. Between atoms other than H it is C–C at 3.38 Å.", "The formation energy is relative to ferromagnetic fcc Ni, graphite and H₂ molecules.", "Against the structure on which the magnetic orders were first compared, the lowest one's relaxation strains the crystal by up to 2.0% and shifts atoms by up to 0.14 Å.", "The band gap is direct, at the zone-boundary point k = (0, 0.5, 0.5). Here k is in the reciprocal axes of the conventional cell."]}, "run_times": {"relaxation_and_ground_state": ["The learned potential PET-OMat, first guess at the structure, which DFT may not use (54 atoms): 35 s on 4 vCPUs (AMD EPYC).", "r²SCAN+rVV10 single point, 27 runs: from 8 s (54 atoms, 36 k-points, light settings) to 39 s (54 atoms, 144 k-points, spin-polarised) on 16 vCPUs, summing to 8.1 min.", "r²SCAN+rVV10 relaxation, 11 runs: from 15 s (54 atoms, 24 k-points, spin-polarised, 2 steps) to 2.8 min (108 atoms, 24 k-points, spin-polarised, 14 steps) on 16 vCPUs, summing to 13 min.", "r²SCAN+rVV10 single point with band energies, 3 runs (54 atoms, 100 k-points, spin-polarised): from 80 s (bands at 45 k-points) to 2.0 min (bands at 190 k-points) on 16 vCPUs (AMD EPYC), summing to 4.8 min.", "Together these used 6.8 vCPU-hours."]}}